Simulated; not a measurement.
{"formula": "Rh6IrZn", "space_group": "C2/m", "property": "optical response and colour of a metal", "method": {"name": "r²SCAN", "program": "dft", "known_error": "In our tests on 21 metals, its reflectance near 633 nm missed the measured one by 4 percentage points in the median, but by 19 to 28 in copper, TiN and AuAl₂, and in an earlier test by 38 in VN."}, "notes": ["The spectrum is that of independent particles, without local fields or spin–orbit coupling. The free electrons' damping isn't calculated, but taken as 0.1 eV. The transitions between bands are smeared by 0.1 eV, and their lifetimes, which would smooth peaks and dips, are left out.", "A reflectance is a flat surface's at normal incidence, and the colour is that of its mirror reflection in daylight. They and ε are means over polarisations. The film is free-standing and has that mean ε, and the sunlight is AM1.5G. The sphere is far smaller than the wavelength, and a value for a range is a mean over photon energy.", "The lowest plasmon is taken as the first energy at which ε₁ rises through zero with an ε₂ under 2, or under 5 if that zero is sharp."], "values": {"unscreened_plasma_energy_of_free_electrons_eV": 3.82, "least_unscreened_plasma_energy_over_polarisations_eV": 3.72, "polarisation_of_plasmon_and_onset": "none, as they are those of the mean ε", "lowest_plasmon_eV": null, "interband_onset_eV": null, "reflectance_percent": {"450 nm": 75, "550 nm": 78, "633 nm": 81, "650 nm": 81}, "permittivity_at_633_nm": {"ε1": -34, "ε2": 34}, "interband_ε2": {"0.5 eV": 238, "0.75 eV": 160, "1 eV": 123, "1.25 eV": 88, "1.5 eV": 64, "2 eV": 32, "3 eV": 16, "5 eV": 4.8}, "plasmonic_quality_−ε1/ε2_at_633_nm": 1.0, "colour_CIELAB": {"L*": 91, "a*": 1, "b*": 3, "C*": 3}, "sunlight_absorbed_by_an_opaque_piece_percent": 21, "daylight_through_a_10_nm_film_percent": 11, "width_of_hyperbolic_range_eV": 0.0, "absorption_of_a_small_sphere_in_water_um2_per_um3": {"400 to 700 nm": 7.3, "700 to 1350 nm": 1.5}, "mean_interband_ε2_from_800_to_2500_nm": 126}, "structure": {"cell": {"a": 8.472, "b": 3.808, "c": 7.641, "beta": 116.95}, "sites": [["Rh", "4i", 0.246, 0, 0.8716], ["Rh", "4i", 0.2512, 0, 0.3771], ["Rh", "4i", 0.4983, 0, 0.7545], ["Ir", "2a", 0, 0, 0], ["Zn", "2c", 0, 0, 0.5]], "relaxed_in": "r²SCAN", "starting_structure": "a calculated one from the Alexandria database"}, "ground_state": {"method": "r²SCAN", "program": "dft", "energy_above_hull_meV_per_atom": 22, "magnetic_order": "none"}, "notes_on_the_results": {"notes": ["The free electrons' plasma energy is 3.82 eV (3.9 at 16° from a, 3.8 at 43° from c and 3.7 along b). The mean ε₁ first rises through zero at 8.89 eV, but with an ε₂ of 2.4 that is too damped to count as a plasmon. With such a loss a zero counts only if its width is under a fifth of its energy, and this one's width is 6.48 eV. The mean ε has no plasmon up to 24 eV.", "The mean ε₂ of the transitions between bands is already over 1 at 0.3 eV, the lowest energy that is looked at, so no onset is given.", "The absorption of a small sphere of it in water has no strong, clear peak between 0.5 and 5 eV, but rises to 90 μm² per μm³ by 5 eV. The sphere's plasmon needs ε₁ near −3.5 and a small ε₂.", "From 0.3 eV, the lowest energy that is looked at, to 0.35 eV, ε₁ is negative for one polarisation and positive for another. But to count as hyperbolic it has to be larger in size than ε₂ in both, and no such range is 0.05 eV wide. Within that stretch it comes nearest at 0.30 eV, where ε is −42 + 369i at 26° from c and 5.6 + 393i at 53° from a."]}, "run_times": {"this_property": ["r²SCAN single point with independent-particle optics (8 atoms, 540 k-points, 137 bands, k·p interpolation between the k-points): 5.3 min on 4 vCPUs (Intel Xeon)."]}}